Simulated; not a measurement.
{"formula": "NH4I", "space_group": "P4/nmm", "property": "orbital make-up of the electronic states", "method": {"name": "r²SCAN+rVV10, with Löwdin's projections of the states", "program": "our DFT code", "known_error": "In our tests on 61 crystals, our DFT code and VASP agreed within 0.05 eV on a centre and 1 point on a share nine times in ten, but another choice of orbitals often changes a share by 10 to 60% of itself, and typically moves a centre by 0.1 eV, or by 0.3 for an early metal's d and 0.7 for a metal's p."}, "notes": ["Our DFT code projects the states on free atoms' orbitals, made orthogonal by Löwdin's method, and our own script averages over energy, so counts and shares are approximate.", "A shell's centre is the mean energy of the middle 80% of its filled states, over all its element's atoms, and its marks are the means around their 10% and 90% points. Its count includes its share of the bonds, so a formally empty shell has one too.", "What a shell has below the lowest energy that is counted, as in the 2s bands of N, O and F, is left out, so its count can be short.", "Energies are from the valence-band top, and states are counted down to −12 eV. A shell may have gaps between its marks, so its centre is a mean and needn't be a level. Weight in a distant band can pull a mark far out, and the centre too.", "The shares of the highest filled and the lowest empty state are means over any states that are degenerate with them. Those within 0.3 eV can differ, since a flatter band nearby can outweigh that state.", "These states are calculated without spin–orbit coupling, which would split I 5p.", "The remaining notes are on the crystal's structure and ground state.", "In a crystal of molecules, the gap in r²SCAN+rVV10 was typically 35 to 45% narrower than by G₀W₀ in our tests.", "With spin–orbit coupling a gap in r²SCAN+rVV10 is usually too narrow, so it needn't be nearer the real one than the gap without."], "caution": "Some of these results are doubtful; see the notes after them.", "values": {"filled_shells": {"N 2p": {"electrons_per_atom": 4.2, "centre_eV": -8.58, "lower_mark_eV": -8.7, "upper_mark_eV": -8.2}, "H 1s": {"electrons_per_atom": 0.5, "centre_eV": -8.58, "lower_mark_eV": -9.3, "upper_mark_eV": -6.4}, "I 5p": {"electrons_per_atom": 5.7, "centre_eV": -0.93, "lower_mark_eV": -1.6, "upper_mark_eV": -0.2}}, "shares_within_0.3_eV_of_the_valence_band_top_percent": {"I 5p": 96, "N 2p": 2, "H 1s": 1, "the rest": 1}, "shares_within_0.3_eV_of_the_conduction_band_bottom_percent": {"H 1s": 55, "I 5p": 3, "the rest": 42}, "shares_of_the_highest_filled_state_percent": {"I 5p": 98, "H 1s": 1, "the rest": 1}, "shares_of_the_lowest_empty_state_percent": {"H 1s": 56, "I 5p": 1, "the rest": 42}}, "structure": {"origin_choice": 2, "cell": {"a": 6.068, "c": 4.316}, "sites": [["N", "2a", 0.75, 0.25, 0], ["H", "8i", 0.25, 0.6109, 0.1379], ["I", "2c", 0.25, 0.25, 0.4751]], "relaxed_in": "r²SCAN+rVV10", "starting_structure": "a calculated one from the Materials Project"}, "ground_state": {"method": "r²SCAN+rVV10", "program": "our DFT code", "energy_above_hull_meV_per_atom": 0, "magnetic_order": "none"}, "notes_on_the_results": {"notes": ["The rest of the states lies in shells that aren't named, such as most elements' outer s, or in no orbital, as between the atoms. At the conduction-band bottom it is so large that the named shells are a poor description."]}, "run_times": {"this_property": ["Our DFT code, r²SCAN+rVV10 single point with density of states (12 atoms, 96 k-points, 1,053-point k-mesh for the density of states): 7 s on 16 vCPUs (AMD EPYC)."]}}